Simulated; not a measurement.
{"formula": "K", "space_group": "Im-3m", "property": "sound speeds, the Debye temperature, and rough estimates of the thermal conductivity", "method": {"name": "Christoffel's equation for sound, starting from the crystal as relaxed in revTPSS", "program": "VASP 6.6.1", "run_in": "revTPSS", "by_quantity": ["Debye temperature, longitudinal speed of sound, transverse speed of sound: revTPSS, from the elastic constants"], "in_general": "The elastic constants, from strained cells in the ground state's own method, give the speeds and the Debye temperature. Cahill's model gives the conductivity of a glass, and Slack's formula a rough one for the crystal, with no scattering calculated and the anharmonicity guessed from Poisson's ratio. In our test on 51 measured crystals, with r²SCAN's elastic constants, Slack's was typically off by a factor of 2.6, either way. The ground state's own program gives the stresses. Our own scripts fit the elastic constants to them, and apply the published formulas."}, "structure": {"cell": {"a": 5.32}, "sites": [["K", "2a", 0, 0, 0]], "relaxed_in": "revTPSS", "starting_structure": "a measured one from the Crystallography Open Database"}, "values": {"longitudinal_sound_speed_of_a_polycrystal_in_km/s": 2.43, "shear_sound_speed_of_a_polycrystal_in_km/s": 1.22, "Debye_mean_of_the_sound_speeds_in_km/s": 1.28, "highest_sound_speed_in_any_direction_in_km/s": 2.86, "lowest_sound_speed_in_any_direction_in_km/s": 0.66, "acoustic_impedance_of_a_polycrystal_in_MRayl": 2.1, "Debye_temperature_from_the_elastic_constants_in_K": 90, "least_lattice_thermal_conductivity_at_300_K_by_Cahill's_model_in_W/(m_K)": 0.15, "lattice_thermal_conductivity_at_300_K_by_Slack's_formula_in_W/(m_K)": null}, "notes_on_the_results": {"notes": ["Sound, from the elastic constants by VASP's revTPSS: in a polycrystal 2.43 km/s lengthwise and 1.22 in shear, from a bulk modulus of 3.4 GPa, a shear modulus of 1.3 GPa and a density of 0.86 g/cm³. Its acoustic impedance is 2.1 MRayl.", "The three waves' speeds in km/s are 2.12, 1.79 and 1.79 along a. Over all directions they range from 0.66 to 2.86.", "Debye temperature: 90 K, from a mean speed of 1.28 km/s, which is over the single crystal's directions and weights the slowest waves most.", "Cahill's model gives 0.15 W/(m K) at 300 K for the conductivity that its lattice would have as a glass, which is roughly the least that it could have.", "In revTPSS it is a metal, whose electrons carry and scatter heat, so Slack's estimate is left out."]}, "run_times": {"this_calculation": ["The learned potential PET-OMat, finite-difference Hessian to precondition DFT's relaxation, 2 runs (1 atom): 1 s each on 4 vCPUs (AMD EPYC).", "VASP, revTPSS relaxation in a fixed cell for the elastic constants, 2 runs (1 atom, 18×18×18 k-mesh, 1 step): 3.5 to 3.7 min each on 4 vCPUs (AMD EPYC).", "Together these used 29 vCPU-minutes."]}}